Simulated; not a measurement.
{"property": "migration barrier of a dopant or an impurity", "host": "HfO2", "host_structure": "monoclinic", "guest": "Mo", "defect": "interstitial Mo", "charge": 2, "unpaired_electrons": 2, "choice_of_charge": "A rough first look in r²SCAN tried the charges +6, +5, +4, +3 and +2. This one was taken as the lowest of those over part of the gap. It needn't be the stable one at a given Fermi level.", "definition": "The highest point of the lowest path that was found on which the guest can travel without end in at least one direction, counted from the defect's lowest form (a form is a relaxed local minimum), at a fixed charge and spin. As for diffusion in equilibrium, the path needn't pass through that form, though a guest that starts there has to get out of it first. The guest may take a host atom's site while that atom stays beside it (within 3.3 Å for the lowest form, unless the path has a lower one, and about 4.7 Å on the way, or 0.3 Å more in the larger cell). It leaves out the energy to form the defect, and any trapping at others.", "method": "Plane-wave PAW DFT in our DFT code, on the host's r²SCAN lattice, with the supercell fixed and all atoms free. Forms were relaxed from many starts and joined by climbing-image elastic bands, in r²SCAN at 420 eV, in 96 sites with one mean-value k-point. The search then went on from its low forms and hops in 240 sites with the Γ point. In all it took 330 relaxations and 220 bands in r²SCAN. r²SCAN's barrier is from single points on the deciding structures, at 520 eV with one mean-value k-point. HSE06's adds to each of those the change from r²SCAN to HSE06 in the 96-site cell, where both relaxed the forms and the bands. HSE06 had no search of its own. The number of unpaired electrons was held, and a path on which it changes could be lower. A charged cell has a uniform background, and no correction, which would nearly cancel in a barrier. There is no zero-point, thermal, spin–orbit or added dispersion term.", "known_errors": "Against measured barriers of interstitials, r²SCAN missed 13 in covalent semiconductors, mostly silicon, by 0.11 eV on average (at worst 0.75 too low); 5 of H, Li and He in TiO₂, SnO₂ and In₂O₃ by 0.42 eV on average (at worst 1.15 too low); and 10 loosely measured ones, most in nitrides, by 0.43 eV on average (at worst 1.15 too low). HSE06 did about as well. None was of a halogen or in HfO₂, ZrO₂ or Al₂O₃, and a measured barrier can include trapping or be along a harder direction. The search can miss a lower form or path. A second one, with other random starts and twice the effort, moved 3 of 97 barriers by over 0.1 eV. VASP, on the same structures, came within 0.02 eV of 18 r²SCAN barriers of closed-shell defects in hosts with a gap, on average, and 0.11 at worst.", "migration_barrier_eV": {"r2SCAN": 2.84, "HSE06": 2.81}, "r2SCAN_barrier_is_for_travel": "along [1 0 1]", "directions": {"about": "These are r²SCAN's as relaxed, and those by extent count from form A. Directions and planes are in the conventional cell, and stand for their equivalents, which together may span more dimensions than one path does. All but the lowest had a lighter search, and so are upper bounds.", "r2SCAN_barriers_by_extent_of_travel_eV": {"along [1 0 1]": 2.84, "in all three dimensions": 2.98}}, "path": {"about": "Structures and energies here are r²SCAN's as relaxed, before the final single points, and energies count from form A. A letter stands for all of a form's copies by symmetry, and a hop may be taken either way. Up to five of the lowest forms are listed, with those on the path. Other atoms than those named may lie well off their sites.", "forms": {"A": {"r2SCAN_energy_eV": 0.0, "is": "Mo between the sites. Nearest to the guest are 4 O at 2.05 to 2.09 Å and 2 O at 2.38 Å."}, "B": {"r2SCAN_energy_eV": 0.51, "is": "Mo between the sites. Nearest to the guest are 6 O at 2.04 to 2.24 Å."}, "C": {"r2SCAN_energy_eV": 0.52, "is": "Mo between the sites. Nearest to the guest are 6 O at 2.06 to 2.25 Å and 1 Hf at 2.56 Å."}, "D": {"r2SCAN_energy_eV": 1.46, "is": "Mo 0.6 Å from a site of Hf, with a displaced Hf atom 2.5 Å from it. Nearest to the guest are 5 O at 1.98 to 2.33 Å and 1 Hf at 2.48 Å."}, "E": {"r2SCAN_energy_eV": 2.02, "is": "Mo between the sites, with a displaced Hf atom 2.6 Å from it. Nearest to the guest are 2 O at 1.98 to 2.00 Å and 4 O at 2.20 to 2.32 Å."}}, "hops": [{"hop": 1, "between": ["C", "A"], "largest_moves": "Mo by 1.1 Å", "r2SCAN_energies_along_it_eV": [0.52, 0.64, 0.55, 0.29, 0.0]}, {"hop": 2, "between": ["C", "D"], "largest_moves": "Mo by 2.5 Å and Hf by 1.8 Å", "r2SCAN_energies_along_it_eV": [0.52, 1.42, 2.34, 2.84, 2.52, 2.08, 1.46], "is_the_highest": true, "its_moments_or_occupations_change_on_the_way": true}, {"hop": 3, "between": ["E", "D"], "largest_moves": "Mo by 0.9 Å", "r2SCAN_energies_along_it_eV": [2.02, 2.25, 1.93, 1.56, 1.46]}, {"hop": 4, "between": ["E", "C"], "largest_moves": "Mo by 2.0 Å and Hf by 1.6 Å", "r2SCAN_energies_along_it_eV": [2.02, 2.37, 2.75, 2.52, 2.37, 1.57, 0.52]}], "a_sequence_of_hops_that_repeats": [1, 2, 3, 4, 1], "at_the_highest_saddle": "Nearest to the guest are 6 O at 1.95 to 2.31 Å."}, "other_spins_with_energies_over_this_lowest_form": [{"unpaired_electrons": 0, "is_a_closed_shell": true, "lowest_form_eV": {"r2SCAN": 0.16, "HSE06": 0.12}, "top_of_its_path_eV": {"r2SCAN": 3.42, "HSE06": 3.45}}], "r2SCAN_as_relaxed_by_sites_in_the_supercell_eV": {"96": 2.86, "240": 2.84, "96, for the larger cell's form and saddle": 2.85}, "structures": {"about": "The cells are the host's r²SCAN ones. The atoms are those within 4.5 Å of the guest, in Å from it, as r²SCAN relaxed them. The saddle needn't lie beside the lowest form.", "space_group": "P2_1/c (14)", "conventional_cell_ang": [[5.114, 0.0, 0.0], [0.0, 5.182, 0.0], [-0.871, 0.0, 5.223]], "supercell_ang": [[-3.373, 10.363, -10.446], [3.373, 10.363, 10.446], [14.471, 0.0, 5.223]], "lowest_form": ["Mo 0.00 0.00 0.00", "O -0.02 -0.90 -1.84", "O 0.02 0.90 1.85", "O -0.57 -1.79 0.91", "O 0.57 1.79 -0.91", "O -2.08 1.15 0.08", "O 2.08 -1.16 -0.08", "Hf -1.88 -0.25 1.74", "Hf 1.88 0.25 -1.74", "Hf 1.31 2.48 1.09", "Hf -1.30 -2.48 -1.09", "O -2.85 -1.29 -0.07", "O 2.85 1.29 0.07", "Hf -1.24 2.84 -1.13", "Hf 1.24 -2.85 1.13", "O -1.84 1.33 -2.52", "O 1.84 -1.33 2.52", "O -0.46 3.45 0.79", "O 0.46 -3.45 -0.79", "O -0.97 -0.86 3.50", "O 0.97 0.85 -3.50", "Hf -3.43 0.18 -1.53", "Hf 3.43 -0.18 1.53", "O 2.35 1.35 2.71", "O -2.35 -1.35 -2.71", "Hf 0.80 0.21 3.74", "Hf -0.80 -0.22 -3.74", "O -2.79 1.34 2.75", "O 2.79 -1.34 -2.75", "O -3.35 -1.41 2.59", "O 3.35 1.40 -2.59"], "highest_saddle": ["Mo 0.00 0.00 0.00", "O -1.14 1.58 -0.09", "O 1.30 -1.31 0.78", "O -1.27 -1.34 -0.92", "O -1.60 -0.53 1.40", "O 1.35 1.53 0.97", "O 1.40 -0.79 -1.66", "Hf -2.72 0.22 -0.27", "Hf -0.41 0.38 2.72", "Hf 2.77 0.16 -0.13", "Hf 0.50 -2.67 -0.65", "Hf 0.43 2.82 -0.67", "O 2.06 1.67 -1.59", "O -0.28 2.17 -2.59", "Hf 0.88 0.63 -3.22", "O -0.84 -0.48 -3.49", "O -1.24 2.14 2.79", "O 0.84 -0.98 3.50", "O 3.46 -0.51 1.74", "O -3.20 1.67 -1.67", "Hf 2.34 -2.08 2.46", "Hf -2.01 -2.01 -2.82", "O -0.28 -3.12 -2.54", "O -0.74 -3.99 0.12", "O -3.59 1.70 1.03", "O 1.62 -3.66 1.06", "O -3.62 -0.89 -1.84", "O 3.86 -1.35 -0.92", "O 1.09 1.61 3.75", "O -4.06 -0.98 0.82", "Hf -2.88 -2.04 2.38", "O -1.14 -3.08 2.72", "O -1.24 3.98 -1.00", "O 1.10 4.17 0.80", "O 2.07 -3.58 -1.60", "O -1.80 -0.93 3.96", "Hf 2.16 3.09 2.42"]}, "warnings_in_any_run_including_those_set_aside": {"cutoff_below_recommended": "The cutoff of 420 eV is below the recommended 500 eV.", "changed_orbitals": "An atom's p, d or f electrons moved to other orbitals or atoms between two SCF runs.", "changed_spin": "The magnetic moment of an atom or the cell changed by 0.8 Bohr magnetons between two SCF runs.", "neb_electronic_states": "The barrier may be based on energies from two different electronic states.", "lost_moment": "An atom or the cell lost its initial magnetic moment.", "neb_end_point": "The last end point has a residual force of 0.0907 eV/Å, so the barrier from this end point is underestimated.", "barrier_in_doubt": "The path is highest at an end point, so it has no barrier, to the accuracy of force_tolerance."}, "run_times": ["a first look at one charge, with several r²SCAN relaxations side by side, in our DFT code (97 atoms): 877 s on 16 vCPUs (AMD EPYC).", "a stretch of the search, which is many r²SCAN relaxations and elastic bands, in our DFT code, 18 runs (97 to 241 atoms): 2,304 to 7,480 s each on 16 vCPUs (AMD EPYC).", "r²SCAN single point, in our DFT code, 7 runs (97 atoms): 18 to 34 s each on 16 vCPUs (AMD EPYC).", "r²SCAN single point, at the higher cutoff and on the finer mesh, in our DFT code, 10 runs (241 atoms): 125 to 370 s each on 16 vCPUs (AMD EPYC).", "relaxations in r²SCAN and then in HSE06, in our DFT code, 3 runs (97 atoms): 134 to 569 s each on 16 vCPUs (AMD EPYC, Intel Xeon).", "elastic bands in r²SCAN and then in HSE06, with their ends' relaxations, in our DFT code, 7 runs (97 atoms): 1,417 to 3,375 s each on 16 vCPUs (AMD EPYC).", "elastic bands in r²SCAN and then in HSE06, with their ends' relaxations, in our DFT code (97 atoms): 2,768 s on 32 vCPUs (AMD EPYC).", "HSE06 single point, in our DFT code, 2 runs (97 atoms): 189 to 270 s each on 16 vCPUs (AMD EPYC).", "r²SCAN single points that test a closed shell against spin-polarised states, in our DFT code (241 atoms): 556 s on 16 vCPUs (AMD EPYC).", "r²SCAN and HSE06 single points that test a closed shell against spin-polarised states, in our DFT code, 2 runs (97 atoms): 959 to 1,088 s each on 16 vCPUs (AMD EPYC)."]}